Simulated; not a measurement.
{"formula": "Ga2Se2S", "space_group": "Cc", "property": "lattice thermal conductivity", "of": {"temperature_K": 300}, "method": {"name": "the phonons' Boltzmann equation with three-phonon, four-phonon and isotope scattering, and wave-like tunnelling between branches, on forces from r²SCAN", "program": "The DFT code, phono3py 4.13 and FourPhonon 1.3, with our own scripts for the force constants", "known_error": "In our test of r²SCAN near 300 K on 44 crystals that are bonded in three dimensions, it lay typically 13% above single crystals' measured values and 50% above polycrystals', and one in ten was off by a factor of 2."}, "notes": ["Se and S are ordered here on sites with like surroundings, over which a real sample may mix them at random. The conductivity is the ordered model's. Scattering by disorder is left out, so the disordered alloy's may be several times lower, above all where it mixes unlike masses.", "The conductivity is a mean over directions, for the perfect lattice as it is at 0 K, whether or not that survives to this temperature.", "The force constants were fitted to the forces in 142 randomly displaced supercells, with Born charges found by perturbation theory with r²SCAN.", "The strongest bonds set the cubic forces' share, which says little of a loosely held atom.", "The carriers' medians are weighted by the heat that each mode carries, and that of the free path needn't be the product of the other two. These medians follow whichever modes still carry the heat, so more scattering can raise them.", "Branches are counted from the lowest at each wavevector.", "The phonons' mesh has 990 wavevectors, and a listed mode's share of the heat is that of all its equivalent wavevectors together. The modes nearest Γ also stand for the longer waves that the mesh misses, so their shares, and those of the lowest frequencies, depend on the mesh. The four-phonon rates are sampled at random, so the lifetime and share of a mode that is scattered mostly that way can be far off.", "Tunnelling between branches is in the conductivity, and is left out of the shares of the heat and of the medians.", "An element's sites are numbered in the order in which the structure lists them.", "Wavevectors q are in the reciprocal axes of the conventional cell.", "The remaining notes are on the crystal's structure and ground state.", "The gap in r²SCAN is typically 20 to 30% too narrow, by our tests."], "values": {"conductivity_W_per_m_K": 4.0, "conductivity_by_axis_W_per_m_K": {"a": 3.8, "b": 3.3, "c": 5.3}, "principal_conductivities_W_per_m_K": [3.3, 3.5, 5.4], "isotopically_pure_conductivity_W_per_m_K": 4.1, "conductivity_in_100_nm_grains_W_per_m_K": 2.2, "conductivity_by_axis_within_one_100_nm_grain_W_per_m_K": {"a": 2.1, "b": 1.8, "c": 3.0}, "frequency_below_which_heat_is_carried_in_100_nm_grains_cm-1": {"50%": 45, "90%": 108}, "percent_of_heat_by_the_lowest_three_branches_in_100_nm_grains": 66, "lattice_thermal_diffusivity_mm2_per_s": 2.6, "isochoric_heat_capacity_MJ_per_m3_K": 1.57, "heat_carriers": {"median_free_path_nm": 88, "median_speed_km_per_s": 2.0, "median_lifetime_ps": 42, "percent_of_heat_capacity_that_carries_half_the_heat": 0.63}, "frequency_below_which_heat_is_carried_cm-1": {"50%": 31, "90%": 90}, "percent_of_heat_by_frequency_cm-1": {"0 to 20": 24, "20 to 40": 40, "40 to 60": 17, "60 to 80": 6, "80 to 100": 7, "100 to 120": 2, "over 120": 5}, "percent_of_heat_by_branch": {"1": 32, "2": 27, "3": 22, "4": 3, "5": 1, "6": 2, "7 to 30": 14}, "modes_that_carry_the_most_heat": [{"branch": 3, "at": "q = (1/5, 0, −1/9)", "equivalent_wavevectors": 2, "frequency_cm-1": 24, "speed_km_per_s": 3.8, "lifetime_ps": 100, "percent_of_heat": 2.5}, {"branch": 3, "at": "q = (1/5, 1/11, −1/9)", "equivalent_wavevectors": 4, "frequency_cm-1": 28, "speed_km_per_s": 3.6, "lifetime_ps": 65, "percent_of_heat": 2.3}, {"branch": 3, "at": "q = (0, 1/11, 1/9)", "equivalent_wavevectors": 4, "frequency_cm-1": 32, "speed_km_per_s": 4.1, "lifetime_ps": 45, "percent_of_heat": 2.1}, {"branch": 1, "at": "q = (0, 1/11, 0)", "equivalent_wavevectors": 2, "frequency_cm-1": 9, "speed_km_per_s": 2.0, "lifetime_ps": 440, "percent_of_heat": 2.0}, {"branch": 1, "at": "q = (0, 0, 1/9)", "equivalent_wavevectors": 2, "frequency_cm-1": 13, "speed_km_per_s": 2.2, "lifetime_ps": 230, "percent_of_heat": 1.9}, {"branch": 1, "at": "q = (1/5, 0, −1/9)", "equivalent_wavevectors": 2, "frequency_cm-1": 13, "speed_km_per_s": 2.1, "lifetime_ps": 250, "percent_of_heat": 1.9}, {"branch": 1, "at": "q = (0, 1/11, 1/9)", "equivalent_wavevectors": 4, "frequency_cm-1": 16, "speed_km_per_s": 2.1, "lifetime_ps": 150, "percent_of_heat": 1.8}, {"branch": 3, "at": "q = (0, 1/11, 0)", "equivalent_wavevectors": 2, "frequency_cm-1": 15, "speed_km_per_s": 3.2, "lifetime_ps": 140, "percent_of_heat": 1.7}], "heat_capacity_weighted_anharmonic_linewidth_percent_of_frequency": 1.2, "cubic_forces_at_classical_thermal_displacements_percent_of_harmonic": 18, "four_phonon_percent_of_heat_carrying_phonons_scattering": 20, "tunnelling_percent_of_conductivity": 2}, "structure": {"cell": {"a": 11.568, "b": 6.802, "c": 7.22, "beta": 120.88}, "sites": [["Ga", "4a", 0, 0.061, 0], ["Ga", "4a", 0.1659, 0.4024, 0.4962], ["Se", "4a", 0.0278, 0.4108, 0.1043], ["Se", "4a", 0.209, 0.0944, 0.6601], ["S", "4a", 0.3668, 0.4253, 0.1241]], "relaxed_in": "r²SCAN", "starting_structure": "a calculated one from the Open Quantum Materials Database"}, "ground_state": {"method": "r²SCAN", "program": "dft", "energy_above_hull_meV_per_atom": 8, "magnetic_order": "none"}, "notes_on_the_results": {"notes": ["The direction of the lowest principal value lies along b.", "The conductivity would be 30% higher without four-phonon scattering, and unchanged in the relaxation-time approximation.", "Our own correction for the longest sound waves, which phono3py's mesh samples poorly, gives 14% of the conductivity.", "The grains' walls are taken to scatter every phonon. The conductivity in grains includes 0.08 W/(m K) of tunnelling, which was calculated again with the walls' scattering added to the modes' widths. The values by axis within one grain include tunnelling.", "By the fitted force constants, the lowest optical mode at Γ is 53 cm⁻¹, with 84% of its kinetic energy on Se (70% on Se2 and 14% on Se1) and 15% on Ga; and the lowest mode of the waves that double the cell, at q = (1/2, 1/2, 0), is 42 cm⁻¹, with 47% of its kinetic energy on Ga (24% on Ga2 and 23% on Ga1), 41% on Se (21% on Se2 and 20% on Se1) and 12% on S. A mode can be low because its atoms are heavy, so these shares needn't show which atom is held most loosely.", "A separate calculation of its harmonic spectrum, by frozen waves, found no imaginary mode at its own wavevectors."]}, "run_times": {"this_property": ["Drawing of randomly displaced supercells: 1 s on 4 vCPUs (Intel Xeon).", "r²SCAN single point, 112 runs: from 7 s (40 atoms, 2×2×2 k-mesh) to 64 s (50 atoms, 12 k-points) on 16 vCPUs, summing to 38 min.", "r²SCAN single point, 34 runs (30 atoms): from 31 s (9 k-points) to 52 s (12 k-points) on 4 vCPUs (Intel Xeon), summing to 24 min.", "r²SCAN DFPT permittivity and Born charges with their ground state (10 atoms, 4×4×4 k-mesh, further k-points of its own for the field's response): 1.8 min on 16 vCPUs (Intel Xeon).", "phono3py and FourPhonon, phonon Boltzmann transport with three-phonon scattering and randomly sampled four-phonon processes, after a fit of force constants to given forces (10 atoms, 990 three-phonon q-points): 5.7 min on 16 vCPUs (AMD EPYC).", "Together these used 14 vCPU-hours."]}}